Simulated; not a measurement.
{"formula": "Cu3Au", "space_group": "Pm-3m", "property": "relaxed structure and ground state", "method": {"name": "LAK", "program": "VASP 6.6.1", "in_general": "The crystal is relaxed with density functional theory in VASP, a plane-wave PAW code, using LAK, a meta-GGA functional, with spin. DFT starts from a learned potential's guess (PET-MAD or PET-OMat) where that lies near the starting structure, and from the starting structure too where the guess goes far. A few collinear magnetic orders are tried wherever a moment survives, and the relaxation keeps the starting symmetry unless such an order lowers it. All this is at 0 K, for perfectly ordered crystals, without zero-point energy, spin–orbit coupling, a Hubbard U or long-range dispersion forces. VASP gives the energies, forces and stresses, and our own optimiser moves the atoms and the cell, with the stress corrected for the finite cutoff.", "caveats": ["It also exists as a random alloy. This is the ordered form, which has the same cubic axes."]}, "structure": {"cell": {"a": 3.818}, "sites": [["Cu", "3c", 0, 0.5, 0.5], ["Au", "1a", 0, 0, 0]], "relaxed_in": "LAK", "starting_structure": "a measured one from the Crystallography Open Database", "before_relaxation": {"space_group": "Pm-3m", "cell": {"a": 3.74}, "sites": [["Cu", "3c", 0, 0.5, 0.5], ["Au", "1a", 0, 0, 0]]}}, "values": {"volume_Å3_per_atom": 13.92, "density_g_per_cm3": 11.56, "formation_energy_eV_per_atom": -0.029, "band_gap_eV": 0.0, "magnetic_order": "none"}, "measured": ["Measured at an unlisted temperature: a = 3.740 Å (Crystal Structures, page 89, 1973; COD 9013496). The relaxed volume is 6.4% larger."], "notes_on_the_results": {"notes": ["Relaxed Cu₃Au: space group Pm-3m, 4 atoms in the primitive cell, 13.92 Å³ per atom, 11.56 g/cm³", "Neighbours: Cu has 8 Cu at 2.70 Å and 4 Au at 2.70 Å [cuboctahedron]. Au has 12 Cu at 2.70 Å [cuboctahedron]. The shortest Au–Au distance is 3.82 Å.", "Formation energy: −0.029 eV per atom, from fcc Cu (space group Fm-3m) and fcc Au (space group Fm-3m).", "Magnetism: no moments. No lower state came from starting with parallel spins. The first, coarse run had moments, which died in the relaxation.", "Band gap (LAK): none, so it is a metal. The density of states at the Fermi level, averaged over about 0.1 eV, is 0.27 per eV per atom."]}, "run_times": {"this_calculation": ["VASP, LAK single point, 3 runs (4 atoms, light settings): from 36 s (500 k-points) to 66 s (500 k-points, spin-polarised) on 4 vCPUs (AMD EPYC), summing to 2.3 min.", "The learned potential PET-OMat, finite-difference Hessian to precondition DFT's relaxation, 3 runs (4 atoms): 10 to 14 s each on 4 vCPUs (AMD EPYC), summing to 37 s.", "VASP, LAK relaxation, 2 runs (4 atoms, 500 k-points, spin-polarised, 3 steps): 3.0 to 3.2 min each on 4 vCPUs (AMD EPYC).", "VASP, LAK relaxation (4 atoms, 2,048 k-points, 3 steps): 2.3 min on 16 vCPUs (AMD EPYC).", "VASP, LAK single point with band energies (4 atoms, 864 k-points, bands at 85 k-points): 1.8 min on 4 vCPUs (AMD EPYC).", "Together these used 81 vCPU-minutes."]}}